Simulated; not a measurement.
{"formula": "NbIr3", "space_group": "Pm-3m", "property": "optical response and colour of a metal", "method": {"name": "r²SCAN", "program": "dft", "known_error": "In our tests on 21 metals, its reflectance near 633 nm missed the measured one by 4 percentage points in the median, but by 19 to 28 in copper, TiN and AuAl₂, and in an earlier test by 38 in VN."}, "notes": ["The spectrum is that of independent particles, without local fields or spin–orbit coupling. The free electrons' damping isn't calculated, but taken as 0.1 eV. The transitions between bands are smeared by 0.1 eV, and their lifetimes, which would smooth peaks and dips, are left out.", "A reflectance is a flat surface's at normal incidence, and the colour is that of its mirror reflection in daylight. They and ε are means over polarisations. The film is free-standing and has that mean ε, and the sunlight is AM1.5G. The sphere is far smaller than the wavelength, and a value for a range is a mean over photon energy.", "The lowest plasmon is taken as the first energy at which ε₁ rises through zero with an ε₂ under 2, or under 5 if that zero is sharp. The strongest peak of energy loss can lie far higher. Over 8 eV ε₁ often grazes zero, so the plasmon can be many eV wide, and another zero could have counted. Its energy hasn't been tested against measurement.", "The remaining notes are on the crystal's structure and ground state.", "A real form can lie above another if it is made at high pressure or temperature. DFT can also misrank two forms, as r²SCAN puts rutile above anatase, and hcp Co above bcc."], "caution": "The crystal's structure or ground state is in some doubt; see the notes after the results.", "structure": {"cell": {"a": 3.899}, "sites": [["Nb", "1a", 0, 0, 0], ["Ir", "3c", 0, 0.5, 0.5]], "relaxed_in": "r²SCAN", "starting_structure": "a measured one from the Crystallography Open Database"}, "values": {"unscreened_plasma_energy_of_free_electrons_eV": 5.56, "lowest_plasmon_eV": 13.64, "interband_onset_eV": null, "reflectance_percent": {"450 nm": 64, "550 nm": 61, "633 nm": 61, "650 nm": 61}, "permittivity_at_633_nm": {"ε1": 23, "ε2": 44}, "interband_ε2": {"0.5 eV": 10, "0.75 eV": 22, "1 eV": 33, "1.25 eV": 38, "1.5 eV": 26, "2 eV": 45, "3 eV": 41, "5 eV": 14}, "colour_CIELAB": {"L*": 83, "a*": 1, "b*": -2, "C*": 2}, "sunlight_absorbed_by_an_opaque_piece_percent": 39, "daylight_through_a_10_nm_film_percent": 8, "absorption_of_a_small_sphere_in_water_um2_per_um3": {"400 to 700 nm": 5.5, "700 to 1350 nm": 2.9}, "mean_interband_ε2_from_800_to_2500_nm": 28}, "ground_state": {"method": "r²SCAN", "program": "dft", "energy_above_hull_meV_per_atom": 9, "magnetic_order": "none"}, "notes_on_the_results": {"notes": ["The mean ε₁ first rises through zero at 0.72 eV, but with an ε₂ of 28 that is too damped to count as a plasmon. The lowest zero that is sharp, or has little loss, is the plasmon at 13.64 eV.", "Up to 8 eV, the mean ε₂ of the transitions between bands has local peaks of 39 at 1.2 eV and 44 at 2.1 eV. It is already over 1 at 0.3 eV, the lowest energy that is looked at, so no onset is given. A clear window, in which it stays under 1 just above the plasmon, is looked for only where the plasmon lies under 5 eV.", "Between 0.5 and 5 eV, a small sphere of it in water absorbs with its most prominent peak at 1.44 eV, where its cross-section for each volume is 3.8 μm² per μm³ and ε is 15 + 29i. By 5 eV that cross-section has risen further, to 30. The sphere's plasmon needs ε₁ near −3.5 and a small ε₂.", "The remaining notes are on the crystal's structure and ground state.", "The crystal lies 9 meV per atom above another structure of this formula, one built by analogy with a form of NbRh₃, in space group P6_3/mmc."]}, "run_times": {"this_property": ["r²SCAN single point with independent-particle optics (4 atoms, 11×11×11 k-mesh, 39 empty bands): 3.0 min on 4 vCPUs (AMD EPYC)."]}}